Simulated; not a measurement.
{"formula": "HfNb3O6", "space_group": "R-3", "property": "point defect", "of": {"defect": "S on O's site", "site": ["O", "18f", 0.0222, 0.204, 0.6726]}, "method": {"name": "r²SCAN supercell at one k-point, searched from several starting structures in PBEsol, relaxed in VASP, given its energies by single points in our DFT code, corrected for its size, and set against HSE06's band edges", "program": "VASP 6.6.1 for the supercells' structures, with our DFT code for their energies, our DFT code for the band edges and the permittivity, and pydefect 0.10.1 for the correction", "known_error": "This sort of defect wasn't checked systematically, but donors' levels deeper than 0.1 eV were 0.4 eV from measured ones on average, and anion vacancies' 0.6 eV; formation energies were 0.5 eV off for Schottky and Frenkel pairs, nearly all in halides, and a like calculation of neutral oxygen vacancies was 0.8 eV off. All those tests but the oxygen vacancies' had VASP's energies for the supercells, and not our DFT code's. The cells weren't relaxed again in our DFT code, which would usually change the energies only slightly."}, "notes": ["O₂ is taken as no richer than at 1000 K and 1 bar, and all else is at 0 K.", "An electron that might trap itself beside it wasn't sought. Only the nearest neighbours are listed, so longer bonds may be left out.", "The remaining notes are on the crystal's structure and ground state.", "The gap in r²SCAN is typically 20 to 30% too narrow, by our tests."], "caution": "Some of these results are doubtful; see the notes after them.", "structure": {"cell": {"a": 8.152, "c": 14.552}, "sites": [["Hf", "6c", 0, 0, 0.2246], ["Nb", "18f", 0.0212, 0.21, 0.4226], ["O", "18f", 0.0222, 0.204, 0.6726], ["O", "18f", 0.0818, 0.5044, 0.8305]], "relaxed_in": "r²SCAN", "starting_structure": "a guess, made by putting other elements into another crystal's structure, and relaxing or resizing it with learned potentials"}, "values": {"host_band_gap_eV": 2.0, "stable_charges": [0], "further_charges_may_be_stable": true, "transition_levels": [], "formation_energy_with_fermi_level_at_valence_band_top_eV": {"0": 1.25}, "formation_energy_with_fermi_level_in_mid_gap_eV": 1.25, "growth_for_these_energies": {"favours_the_defect": "most", "chemical_potentials_from_elements_at_0_K_eV": {"S": -1.88, "O": -3.98}, "in_equilibrium_with": ["solid HfO₂ from the Materials Project", "solid Nb₃S₄ from the Materials Project"]}}, "ground_state": {"method": "r²SCAN", "program": "our DFT code", "energy_above_hull_meV_per_atom": 0, "magnetic_order": "none"}, "notes_on_the_results": {"notes": ["Charges from +2 to −2 were calculated, in a supercell of 80 atoms whose images lie 10.6 Å apart. There, at one k-point, VASP relaxed 14 defect structures with PBEsol, and then, with r²SCAN, the best at each charge that the defect held. A relaxation stops, often at its first step in the second functional, once it is predicted to gain under 4 meV more in the first or 8 meV in the second, and that gain is counted. One that runs out of steps may have up to 50 meV left. The size correction (after Kumagai and Oba) uses a static permittivity of 12.9 to 13.1 by axis. Of two sites it is on the one that is lowest at a charge of 0, by 0.65 eV in PBEsol. Its other charges were started only there, and on another site its levels may differ.", "Aligned by the mean electrostatic potential, HSE06's valence-band top lies 0.35 eV below r²SCAN's, and its conduction-band bottom 0.37 eV above r²SCAN's, whose gap is 1.29 eV with the supercell's settings. These values leave out spin–orbit coupling, which hardly changes the ground state's gap. Unless it is said below, a deep level stays put while those edges move, so its depth changes by that edge's shift.", "The formation energies and levels are from single points in our DFT code with r²SCAN, at the same k-point, on the structures that VASP relaxed: the perfect cell's and the defect's at charges of 0, −1 and −2. The elements' energies are our DFT code's too, as the chemical potentials are. The structures, the spins, the orbitals that decide which states count and the relaxation that follows a capture are VASP's. So are r²SCAN's own gap and band edges above.", "It isn't clear whether one of its orbitals shifts with a band edge from r²SCAN to HSE06, which leaves its acceptor level (between 1.63 and 2.00 eV above the valence-band top) unsettled.", "At a charge of 0, it has 3 Nb at 2.34 to 2.58 Å and 1 Hf at 2.61 Å, where O had 3 Nb at 2.11 to 2.30 Å and 1 Hf at 2.18 Å, and lies 0.6 Å off the site. At a charge of −1, with one unpaired electron and 50% of the atoms' spin on three Nb, it has 3 Nb at 2.35 to 2.62 Å and 1 Hf at 2.61 Å, where O had 3 Nb at 2.11 to 2.30 Å and 1 Hf at 2.18 Å, and lies 0.7 Å off the site.", "At a charge of −1 the defect can capture a hole from the valence-band top, which frees 1.63 eV. Its luminescence isn't settled, since its level (0/−1) turns on whether one of its orbitals moves with a band edge, which is in doubt, so these numbers are only for information. The atoms then move, by 1.0 amu^½ Å in mass-weighted distance, and give 0.34 eV to phonons, so the emission peaks at 1.29 eV. Of that relaxation, 0.12 eV is the correction for the cell's size, mostly for the ions' polarisation beyond it. The motion and its forces are only those within the cell. By the forces that set off that motion, the phonons' mean energy is 74 meV, and so the Huang–Rhys factor is 4.6. That makes the band 0.38 eV wide at half its height in the cold, and 0.40 eV at 300 K. The two states' parabolas cross 1.2 eV up, which is the classical barrier to capture without light. Any error in HSE06's gap passes into these energies.", "At a charge of −1, but for the move of the conduction-band bottom to HSE06's, electrons are bound hardly more deeply than in the perfect crystal, if at all, and may lie on the host. So that charge isn't counted. Whether a charge more negative than 0 is stable isn't known, since that turns on an energy that this method can't give.", "These numbers aren't settled, and are only for information. With the Fermi level at the valence-band top, the formation energy came out at 2.88 eV at a charge of −1 and 5.50 eV at −2. Counted from the valence-band top, the runs put the level (0/−1) at 1.63 eV."]}, "run_times": {"this_property": ["Our DFT code, r²SCAN single point, 5 runs: from 10 s (20 atoms, 50 k-points) to 6.4 min (80 atoms, 1 k-point, spin-polarised, charged cell) on 4 vCPUs (Intel Xeon), summing to 13 min.", "Our DFT code, HSE06 single point with band energies (20 atoms, 4×4×4 k-mesh, bands at 1 k-point): 80 s on 16 vCPUs (Intel Xeon).", "Our DFT code, r²SCAN single point with band energies (20 atoms, 81 k-points, bands at 4 k-points): 19 s on 4 vCPUs (Intel Xeon).", "Our DFT code, r²SCAN DFPT Γ-point phonons, permittivity and Born charges with their ground state (20 atoms, 80 k-points, 6×6×6 k-mesh for the field's response in a reduced basis): 13 min on 16 vCPUs (Intel Xeon).", "pydefect, finite-size charge corrections, 15 runs: 2 to 3 s each on 4 vCPUs (Intel Xeon), summing to 33 s.", "Its runs, timed or not, include those on the perfect crystal, and any on an element, but not those behind its hull of competing phases."]}}